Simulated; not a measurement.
{"formula": "SnAs4Te7", "space_group": "P-3m1", "property": "phonon spectrum", "method": {"name": "harmonic phonons by finite displacements in r²SCAN+rVV10", "program": "Our DFT code for the forces and phonopy 4.13 for the interpolation, with our own scripts for the force constants and sums", "known_error": "In our tests of r²SCAN, 11 of 136 crystals with a measured structure had an imaginary mode, and in 7 crystals whose lowest mode was at 20i to 73i cm⁻¹, VASP's lay within 9 cm⁻¹ of it."}, "notes": ["The force constants are from frozen waves at 4 distinct wavevectors, on a superlattice that is at least 8 Å across.", "The zone's boundary is listed only where a wave doubles the cell.", "The dispersion's lines are in the reciprocal axes of the conventional cell, and run from Γ up to the wave that doubles the primitive cell. A point with * is interpolated, which is least sure for the lowest branches, and can make a real mode imaginary. On a superlattice under 10 Å across, a low mode with * can be off by half or more, as one was in our test of HfVGe. Without the LO–TO splitting, its longitudinal modes may be too low at ζ = 0, and any interpolated point is less sure.", "A negative frequency is an imaginary one.", "The values leave out spin–orbit coupling.", "The remaining notes are on the crystal's structure and ground state.", "With spin–orbit coupling a gap in r²SCAN+rVV10 is usually too narrow, so it needn't be nearer the real one than the gap without."], "caution": "Some of these results are doubtful; see the notes after them.", "structure": {"cell": {"a": 4.117, "c": 23.395}, "sites": [["Sn", "1a", 0, 0, 0], ["As", "2d", "1/3", "2/3", 0.1635], ["As", "2d", "1/3", "2/3", 0.4225], ["Te", "1b", 0, 0, 0.5], ["Te", "2c", 0, 0, 0.229], ["Te", "2d", "1/3", "2/3", 0.6445], ["Te", "2d", "1/3", "2/3", 0.9154]], "relaxed_in": "r²SCAN+rVV10", "starting_structure": "a calculated one from the Open Quantum Materials Database"}, "values": {"has_imaginary_modes": true, "most_imaginary_frequency_cm-1": -40, "most_imaginary_at": "Γ", "highest_frequency_cm-1": 198, "optical_frequencies_at_gamma_cm-1": [-40, -40, 10, 10, 23, 34, 34, 52, 54, 54, 68, 68, 72, 72, 74, 91, 103, 103, 108, 108, 109, 109, 115, 115, 116, 117, 128, 128, 131, 176, 188, 195, 198], "frequencies_at_zone_boundary_cm-1": {"M": [-29, 5, 13, 42, 60, 62, 66, 68, 68, 72, 72, 75, 78, 81, 82, 82, 84, 87, 92, 94, 103, 104, 106, 106, 108, 111, 111, 112, 116, 117, 119, 122, 138, 166, 168, 183], "L": [-28, 6, 14, 39, 59, 62, 64, 68, 69, 72, 73, 74, 77, 81, 83, 84, 84, 88, 90, 95, 102, 105, 106, 106, 108, 109, 112, 112, 116, 117, 119, 122, 138, 166, 169, 183], "A": [-6, -6, 3, 3, 15, 17, 34, 34, 39, 39, 46, 46, 52, 54, 54, 69, 69, 74, 93, 104, 104, 108, 108, 111, 111, 115, 115, 116, 122, 127, 127, 142, 181, 187, 195, 198]}, "dispersion_cm-1": {"(ζ, 0, 0)": {"ζ = 0": [-40, -40, 0, 0, 0, 10, 10, 23, 34, 34, 51, 54, 54, 67, 67, 72, 72, 74, 91, 103, 103, 108, 108, 109, 109, 115, 115, 117, 117, 128, 128, 131, 176, 188, 195, 198], "ζ = 1/4*": [36, 38, 46, 47, 50, 53, 57, 59, 62, 70, 72, 72, 75, 78, 81, 85, 85, 94, 95, 97, 101, 102, 103, 104, 106, 108, 108, 113, 118, 120, 130, 133, 156, 159, 165, 166], "ζ = 1/2": [-29, 5, 13, 42, 60, 62, 66, 68, 68, 72, 72, 75, 78, 81, 82, 82, 84, 87, 92, 94, 103, 104, 106, 106, 108, 111, 111, 112, 116, 117, 119, 122, 138, 166, 168, 183]}, "(ζ, ζ, 0)": {"ζ = 0": [-40, -40, 0, 0, 0, 10, 10, 23, 34, 34, 51, 54, 54, 67, 67, 72, 72, 74, 91, 103, 103, 108, 108, 109, 109, 115, 115, 117, 117, 128, 128, 131, 176, 188, 195, 198], "ζ = 1/3*": [55, 55, 55, 58, 58, 70, 74, 78, 78, 79, 79, 90, 91, 93, 93, 96, 96, 98, 98, 101, 101, 101, 103, 106, 106, 108, 115, 116, 116, 122, 122, 128, 129, 133, 133, 133], "ζ = 1/2": [-29, 5, 13, 42, 60, 62, 66, 68, 68, 72, 72, 75, 78, 81, 82, 82, 84, 87, 92, 94, 103, 104, 106, 106, 108, 111, 111, 112, 116, 117, 119, 122, 138, 166, 168, 183]}, "(0, 0, ζ)": {"ζ = 0": [-40, -40, 0, 0, 0, 10, 10, 23, 34, 34, 51, 54, 54, 67, 67, 72, 72, 74, 91, 103, 103, 108, 108, 109, 109, 115, 115, 117, 117, 128, 128, 131, 176, 188, 195, 198], "ζ = 1/4*": [-26, -26, 8, 8, 9, 10, 10, 21, 34, 34, 52, 54, 54, 63, 63, 69, 69, 74, 92, 104, 104, 108, 108, 110, 110, 115, 115, 116, 120, 127, 127, 136, 178, 188, 195, 198], "ζ = 1/2": [-6, -6, 3, 3, 15, 17, 34, 34, 39, 39, 46, 46, 52, 54, 54, 69, 69, 74, 93, 104, 104, 108, 108, 111, 111, 115, 115, 116, 122, 127, 127, 142, 181, 187, 195, 198]}}, "density_of_states": {"bin_width_cm-1": 10, "percent_of_modes": [0, 1, 1, 3, 4, 6, 8, 12, 10, 10, 17, 10, 5, 3, 2, 3, 3, 1, 1, 0], "percent_imaginary": 0.4}, "mean_frequency_cm-1": null, "zero_point_energy_meV_per_atom": null, "vibrational_entropy_J_per_K_mol_atoms": null, "isochoric_heat_capacity_J_per_K_mol_atoms": null}, "ground_state": {"method": "r²SCAN+rVV10", "program": "our DFT code", "energy_above_hull_meV_per_atom": 27, "magnetic_order": "none"}, "notes_on_the_results": {"notes": ["No Born charges could be had, so the LO–TO splitting is left out near Γ, and the top of each band of modes may be too low. So may the highest frequency, and any gap between the bands may be too wide or not be real.", "There are imaginary modes at 4 of the 4 wavevectors that were calculated. The lowest calculated mode is 40i cm⁻¹ at Γ. It has 67% of its kinetic energy on As and 30% on Te, and moves the atoms mostly perpendicular to c. As moves furthest. So the crystal would distort at 0 K, unless zero-point motion prevents it. Heat can make such a structure stable, which harmonic phonons can't show.", "The sums over the modes don't count as values, since they need every mode to be real. With every imaginary mode, which is 0.4% of all, taken as a real one of the same size, the sums over the zone give a mean frequency of 93 cm⁻¹, a zero-point energy of 17.3 meV per atom, and at 298 K an entropy of 47.1 and a heat capacity of 24.5 J/(K·mol of atoms).", "The remaining notes are on the crystal's structure and ground state.", "In r²SCAN+rVV10, a gap as narrow as this crystal's is often half the real one, or less."]}, "run_times": {"this_property": ["Our DFT code, r²SCAN+rVV10 single point (12 atoms, 200 k-points): 19 s on 4 vCPUs (AMD EPYC).", "Our DFT code, r²SCAN+rVV10 single point, 47 runs: from 22 s (12 atoms, 200 k-points) to 1.8 min (24 atoms, 100 k-points) on 16 vCPUs, summing to 39 min.", "phonopy, phonon spectrum and thermal properties from given force constants (12 atoms): 2 s on 4 vCPUs (AMD EPYC).", "phonopy, phonon density of states from given force constants (12 atoms): 1 s on 4 vCPUs (AMD EPYC).", "phonopy, phonon dispersion from given force constants (12 atoms): 2 s on 4 vCPUs (AMD EPYC).", "Together these used 10 vCPU-hours."]}}